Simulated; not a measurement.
{"formula": "Hf3SiO8", "space_group": "I-42m", "property": "core-level binding energy in X-ray photoemission", "of": {"line": "Hf 4f7/2"}, "method": {"name": "HSE06 without the valence electrons' spin–orbit coupling, with a core electron taken out of one atom in a supercell of 96 atoms, and the valence electrons relaxed (ΔSCF)", "program": "dft", "known_error": "In our tests without moments, this calculation in HSE06 put 15 measured lines of elements past Ti too low by 0.4 to 2.8 eV, so only differences between one element's crystals should be set against measurements."}, "notes": ["The hole leaves the supercell charged. The DFT code adds 0.47 eV for its periodic images, with the electrons' permittivity of 4.2 to 4.4 that it gives in r²SCAN.", "Counted from the valence band's top, an energy tells as much of that top as of the atom's charge, and a spectrum that is counted from the Fermi level would lie higher.", "The sites of Hf are numbered as the structure lists them, and a value without a site is the mean over its atoms.", "The energies are the calculation's own, with no measured line to set their scale. In the supercell, the DFT code's search for a lower state of the electrons was off. Satellites, vibrations and surfaces are left out.", "The remaining notes are on the crystal's structure and ground state.", "The gap in r²SCAN is typically 20 to 30% too narrow, by our tests."], "values": {"binding_energy_from_the_valence_band_top_eV": 13.78, "binding_energy_from_the_valence_band_top_by_site_eV": {"Hf1": 14.04, "Hf2": 13.65}, "counted_from": "the valence band's top"}, "structure": {"cell": {"a": 4.934, "c": 10.405}, "sites": [["Hf", "2a", 0, 0, 0], ["Hf", "4d", 0, 0.5, 0.25], ["Si", "2b", 0, 0, 0.5], ["O", "8i", 0.19, 0.19, 0.1614], ["O", "8i", 0.2026, 0.2026, 0.4162]], "relaxed_in": "r²SCAN", "starting_structure": "an ordered model of a disordered alloy, made by putting other elements into a structure from the Materials Project or the Crystallography Open Database and relaxing it with the learned potential PET-OMat"}, "ground_state": {"method": "r²SCAN", "program": "dft", "energy_above_hull_meV_per_atom": 58, "magnetic_order": "none"}, "notes_on_the_results": {"notes": ["The same calculation in plain r²SCAN gives a mean of 15.07 eV. Part of that difference is the core's own, and alike in all of the element's crystals."]}, "run_times": {"this_property": ["HSE06 single point (12 atoms, 72 k-points): 19 s on 16 vCPUs (AMD EPYC).", "r²SCAN DFPT permittivity and Born charges with their ground state (12 atoms, 75 k-points, further k-points of its own for the field's response): 19 s on 4 vCPUs (AMD EPYC).", "pydefect, image-charge correction: 2 s on 4 vCPUs (AMD EPYC).", "HSE06 ΔSCF core-level binding energy from a ground state and a spin-polarised core-hole run, 2 runs (96 atoms, 9 k-points): 24 to 25 min each on 32 vCPUs (AMD EPYC).", "r²SCAN single point (12 atoms, 72 k-points): 8 s on 4 vCPUs (AMD EPYC).", "r²SCAN ΔSCF core-level binding energy from a ground state and a spin-polarised core-hole run, 2 runs (96 atoms, 9 k-points): 2.2 to 2.6 min each on 16 vCPUs (AMD EPYC).", "Together these used 27 vCPU-hours."]}}